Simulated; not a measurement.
{"formula": "CsK2Ho(PO4)2", "space_group": "P-3m1", "property": "point defect", "of": {"defect": "Cs on K's site"}, "method": {"name": "HSE06 supercell at one k-point, with the atoms held where r²SCAN left them after a search in PBEsol, and corrected for its size", "program": "VASP 6.6.1, with our DFT code for the band gap and the permittivities, and pydefect 0.10.1 for the correction"}, "notes": ["Charges from +2 to −2 were calculated, in a supercell of 56 atoms whose images lie 9.8 Å apart. There, at one mean-value k-point, away from Γ, VASP relaxed 15 defect structures with PBEsol, and then, with r²SCAN, the best at each charge that the defect held. A relaxation stops, often at its first step in the second functional, once it is predicted to gain under 4 meV more in the first or 8 meV in the second, and that gain is counted. One that runs out of steps may have up to 50 meV left. The size correction (after Kumagai and Oba) uses a static permittivity of 8.0 to 8.7 by axis.", "An electron that might trap itself beside it wasn't sought.", "The remaining notes are on the crystal's structure and ground state.", "Ho is calculated as trivalent, with its 4f electrons held in the core, so their moment and levels are left out. Its PAW file is pslibrary's, regenerated with an added f projector that was set by agreement with VASP.", "The gap in r²SCAN is usually too narrow, but the 4f levels that are left out, above all Pr's and Tb's, can really lie inside a wide gap, and make the real one narrower still."], "caution": "Some of these results are doubtful; see the notes after them.", "values": {"stable_charges": null, "transition_levels": null}, "structure": {"cell": {"a": 5.651, "c": 7.955}, "sites": [["Cs", "1a", 0, 0, 0], ["K", "2d", "1/3", "2/3", 0.254], ["Ho", "1b", 0, 0, 0.5], ["P", "2d", "1/3", "2/3", 0.7313], ["O", "2d", "1/3", "2/3", 0.9214], ["O", "6i", 0.1849, 0.8151, 0.6624]], "relaxed_in": "r²SCAN", "starting_structure": "a measured one from the Crystallography Open Database"}, "ground_state": {"method": "r²SCAN", "program": "our DFT code", "energy_above_hull_meV_per_atom": 0, "magnetic_order_without_4f_moments": "none"}, "notes_on_the_results": {"notes": ["VASP then ran HSE06 on two of the defect's structures and on the perfect cell, with the atoms held. Those are the states that were stable in r²SCAN or might become so, and the hybrid hasn't tested any other charge. The valence-band top is the perfect cell's highest level, moved by r²SCAN's step from its k-point to the true top, and the gap of 6.8 eV is HSE06's by our DFT code. The 4f electrons of Ho are held in the core, so any band edge, level or trapping that they would bring is left out.", "Its levels in HSE06 aren't settled, since the study in r²SCAN, with self-interaction taken out, traps a hole on it, and the hybrid binds it less than that study does, and by under 0.6 eV if at all, on a structure from that study.", "Counting from the valence-band top, the study from r²SCAN's energies, in the same gap, has (+1/0) at 1.05 eV. That study's energy at a charge of +1 isn't plain r²SCAN's, whose self-interaction tends to spread a carrier. The trapped hole's energy is taken from its orbital, as calculated in the same structure without that carrier. Not all of that study's levels are settled.", "These further numbers aren't settled. By HSE06's own states, at +1 and 0, (+1/0) lies 0.10 eV above the valence-band top."], "on_the_method": {"known_error": "This sort of defect wasn't checked systematically, but donors' levels deeper than 0.1 eV were 0.3 eV from measured ones on average, and anion vacancies' 0.5 eV."}}, "run_times": {"this_property": ["Our DFT code, r²SCAN single point (14 atoms, 48 k-points): 7 s on 4 vCPUs (AMD EPYC).", "Our DFT code, HSE06 single point with band energies (14 atoms, 36 k-points, bands at 1 k-point): 33 s on 16 vCPUs (AMD EPYC).", "Our DFT code, r²SCAN single point with band energies (14 atoms, 100 k-points, bands at 4 k-points): 12 s on 4 vCPUs (AMD EPYC).", "Our DFT code, r²SCAN DFPT Γ-point phonons, permittivity and Born charges with their ground state (14 atoms, 48 k-points): 2.5 min on 16 vCPUs (AMD EPYC).", "pydefect, finite-size charge corrections, 17 runs: 2 to 4 s each on 4 vCPUs, summing to 50 s.", "Its runs, timed or not, include those on the perfect crystal, and the semilocal search for the defect's structures."]}}